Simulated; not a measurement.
{"material": "amorphous SiO₂/largely crystalline HfO₂ with an oxide layer of 50% Mg and 50% Sr", "family": "dipole layers between amorphous silica and largely crystalline hafnia", "design": {"dopant": "Mg", "codopant": "Sr", "share": 50}, "added_cations_1e14_per_cm2": {"Mg": 3.63, "Sr": 3.63}, "method": "Learned potentials made this structure. NEP89 quenched the two films, and PET-MAD relaxed them, and then, with every mass set to 25 u, melted the middle of the stack at 5000 K, held it at 3200 K for 4.5 ps, cooled it to 1400 K in 9 ps and then to 100 K, and relaxed it. r²SCAN at 500 eV (PAW, Γ point, dipole correction) then relaxed it for up to 12 steps, towards 0.12 eV/Å. Atoms tagged 0 stayed where the potentials put them, and those tagged 2 moved as one body. The undoped stacks' and crystalline oxides' values were calculated beforehand in the DFT code, with the same PAW files. A threshold shift is the vacuum step of a blank, which is the same stack with a layer of HfO₂, less this stack's.", "check_against_measurements": "This method missed its check: for six elements, differences between mean shifts were 0.32 V off, where 0.25 was allowed and predicting no change gives 0.44. That supports a large change's direction, and not its size. The other quantities are unchecked. Measured with Sr alone, in other stacks: the most negative of five caps of unknown dose (Kirsch et al., Applied Physics Letters, 2008), whose shifts were 0.25 to 0.6 V in size (Sivasubramani et al., VLSI Symposium 2007).", "limits": "There is no silicon channel, gate metal or fixed charge, and the layer was put at the interface by hand. The potentials have no explicit long-range electrostatics. PET-MAD's energies favour large dipoles more than r²SCAN's do, so it probably exaggerates differences between layers. The slab's free faces can set its gap. The melt's height is fixed by an assumed volume for each oxide, which the added thickness mostly repeats.", "note": "This is one small glass. Its step scatters from glass to glass by 0.6 to 1.2 V, depending on the layer, so only the mean of many is a prediction. A state's shares are as the DFT code divides it among the atoms, and another division would give other shares.", "zero_of_the_shifts": "The blank only adds HfO₂ to HfO₂, which should shift nothing, yet its vacuum step lies 0.26 ± 0.05 V from that of the stack with no layer, for an unknown cause. So the zero of these shifts is unsure by about that much, and those from the blank were mostly more negative than the measured ones.", "threshold_shift_of_all_cells_V": {"mean": -0.717, "standard_error": 0.08, "cells": 128, "mean_from_the_stack_with_no_layer": -0.452}, "r2SCAN": {"vacuum_step_hafnia_less_silica_eV": -0.113, "slab_gap_eV": 4.025, "highest_filled_state_shares": {"O": 0.95, "Si": 0.0, "Hf": 0.05, "Sr": 0.0, "Mg": 0.0}, "lowest_empty_state_shares": {"O": 0.64, "Si": 0.17, "Hf": 0.07, "Sr": 0.1, "Mg": 0.02}, "threshold_shift_V": -1.282, "largest_force_left_eV_per_angstrom": 0.547, "dopants": {"Mg": {"effective_coordination_number": 4.09, "oxygen_bond_angstrom": 1.992, "share_of_its_oxygens_on_Si": 0.71, "share_of_its_oxygens_on_Hf": 0.29}, "Sr": {"effective_coordination_number": 5.22, "oxygen_bond_angstrom": 2.539, "share_of_its_oxygens_on_Si": 0.53, "share_of_its_oxygens_on_Hf": 0.53}}, "Si_O_Si_bridges": 43, "oxygens_on_one_Si": 11, "O_O_bonds": 0}, "structure_from_the_learned_potentials": {"cell_angstrom": [10.5, 10.5, 29.0], "elements": "O O Si O Si O O O O O Si Si O O O O O O O Si O O Si O O O O O Si O O O O Si O Si O Si O O Si O O O Si O O O Si O Si Si Si Si Si O O O O O O O O O Si Si Si Si O Si O Si O O O Hf O O O O O O O Hf Hf O O O O O Hf Hf O O O O O O Hf Hf O O Hf O Hf O O Hf Hf O Hf Hf O O Hf O Hf O O Hf O O O O O O Hf O Hf O O Hf O O O Hf O Hf Hf O O Hf Hf O Sr Mg Mg Sr O O Sr O O O O Mg Mg O Sr O", "tags": "1110110010000111110001001100101010111010100110110100000000110000011111112122121211122221112122111121111112211221122212222121222211221112112221121111111111111111", "positions_angstrom": [[3.25, 3.715, 11.475], [10.234, 3.898, 9.439], [2.107, 0.649, 9.686], [2.556, 7.418, 8.918], [10.405, 2.82, 10.624], [4.973, 4.704, 13.158], [2.048, 0.667, 8.091], [3.734, 3.728, 6.158], [1.655, 9.608, 10.067], [0.396, 8.59, 7.874], [4.088, 7.032, 8.568], [5.14, 9.681, 7.039], [4.251, 5.845, 7.48], [3.843, 9.156, 15.354], [4.668, 7.541, 12.591], [9.214, 3.279, 14.306], [0.209, 7.441, 10.24], [9.52, 5.923, 12.293], [7.866, 5.01, 7.769], [4.957, 4.532, 6.842], [5.914, 10.472, 8.24], [8.193, 0.023, 9.59], [1.022, 4.642, 8.732], [4.654, 8.32, 7.778], [6.278, 1.484, 10.638], [6.303, 8.903, 10.451], [7.579, 8.41, 8.069], [7.849, 2.363, 8.508], [9.476, 1.898, 15.132], [9.134, 9.117, 5.997], [8.724, 7.267, 15.317], [1.551, 3.405, 7.82], [6.931, 4.429, 10.084], [1.189, 8.236, 9.222], [4.665, 10.14, 11.956], [9.358, 7.046, 11.152], [2.889, 3.456, 14.112], [7.139, 3.821, 8.588], [4.723, 2.068, 12.653], [9.204, 5.132, 5.626], [2.0, 4.735, 11.476], [6.347, 9.361, 5.964], [3.873, 10.435, 6.366], [1.955, 5.148, 9.902], [5.682, 8.873, 12.01], [7.524, 7.031, 5.882], [6.664, 6.275, 11.941], [0.909, 1.55, 10.349], [2.306, 0.413, 6.508], [3.546, 1.147, 10.264], [7.704, 5.474, 6.22], [7.001, 9.549, 9.064], [0.225, 5.644, 6.013], [2.143, 3.384, 6.278], [7.676, 8.526, 6.444], [5.615, 3.677, 8.059], [6.231, 4.824, 5.814], [2.024, 1.841, 5.774], [5.257, 6.556, 9.686], [8.954, 2.138, 10.946], [0.423, 7.21, 5.557], [0.58, 5.734, 7.607], [1.295, 9.807, 5.842], [1.266, 4.502, 5.449], [0.193, 8.676, 6.282], [3.931, 3.481, 12.923], [6.722, 6.04, 10.331], [7.774, 1.547, 9.954], [8.179, 6.698, 10.026], [4.813, 1.126, 11.314], [6.419, 6.403, 14.476], [5.572, 6.194, 13.151], [9.24, 6.986, 21.717], [3.495, 6.338, 15.334], [7.491, 9.738, 23.49], [5.743, 8.449, 23.11], [3.218, 3.094, 16.748], [2.245, 4.466, 21.527], [1.914, 5.526, 17.665], [3.995, 2.056, 23.549], [1.189, 8.476, 13.737], [0.7, 5.32, 15.023], [2.196, 0.408, 17.741], [9.247, 3.207, 23.115], [0.492, 0.622, 22.016], [5.749, 4.457, 21.53], [0.496, 2.056, 23.544], [9.409, 2.684, 18.792], [9.353, 0.267, 17.791], [6.03, 6.05, 17.492], [9.241, 8.45, 23.109], [9.357, 9.633, 19.441], [3.988, 9.74, 23.484], [7.492, 7.298, 23.537], [3.774, 0.526, 19.84], [0.757, 8.004, 16.56], [3.994, 5.847, 19.875], [8.784, 8.015, 18.402], [7.492, 5.867, 22.01], [7.599, 1.571, 18.116], [7.712, 0.417, 19.785], [0.668, 8.357, 19.389], [3.844, 1.825, 18.172], [1.8, 2.763, 19.036], [2.394, 9.611, 19.355], [3.99, 7.3, 23.536], [3.992, 4.495, 23.482], [2.426, 4.578, 19.391], [0.478, 1.606, 18.115], [0.488, 9.741, 23.481], [3.991, 5.869, 22.01], [7.635, 7.306, 16.976], [7.486, 5.708, 19.935], [7.497, 2.054, 23.551], [3.993, 0.622, 22.022], [0.494, 4.496, 23.478], [4.352, 7.771, 16.596], [5.746, 9.708, 21.532], [2.243, 6.988, 21.712], [5.747, 3.204, 23.117], [2.245, 1.736, 21.728], [8.921, 8.345, 11.988], [5.742, 6.982, 21.72], [3.42, 8.341, 18.227], [2.24, 9.712, 21.526], [9.245, 4.461, 21.527], [2.246, 3.208, 23.113], [5.746, 1.733, 21.735], [2.428, 4.667, 15.728], [8.039, 1.826, 16.039], [9.243, 1.736, 21.731], [7.494, 0.619, 22.023], [0.417, 5.438, 19.792], [0.52, 0.366, 19.858], [6.239, 8.638, 16.638], [2.242, 8.452, 23.106], [6.677, 9.085, 13.229], [5.729, 4.948, 19.241], [0.492, 5.871, 22.005], [7.497, 4.494, 23.485], [9.237, 9.711, 21.53], [9.024, 4.534, 19.346], [0.325, 6.898, 18.042], [0.493, 7.3, 23.532], [5.898, 0.024, 15.15], [10.342, 4.596, 13.432], [0.165, 7.225, 14.881], [7.586, 4.341, 15.747], [5.665, 1.246, 17.496], [0.258, 2.069, 16.174], [10.488, 9.972, 12.27], [2.073, 5.889, 12.518], [9.836, 0.603, 14.254], [7.116, 3.556, 18.477], [4.315, 3.467, 19.208], [2.794, 7.402, 13.594], [7.923, 7.554, 13.537], [0.66, 3.692, 11.803], [1.481, 10.09, 15.5], [9.147, 5.587, 17.613]]}, "structure_after_r2SCAN": {"cell_angstrom": [10.5, 10.5, 29.0], "elements": "O O Si O Si O O O O O Si Si O O O O O O O Si O O Si O O O O O Si O O O O Si O Si O Si O O Si O O O Si O O O Si O Si Si Si Si Si O O O O O O O O O Si Si Si Si O Si O Si O O O Hf O O O O O O O Hf Hf O O O O O Hf Hf O O O O O O Hf Hf O O Hf O Hf O O Hf Hf O Hf Hf O O Hf O Hf O O Hf O O O O O O Hf O Hf O O Hf O O O Hf O Hf Hf O O Hf Hf O Sr Mg Mg Sr O O Sr O O O O Mg Mg O Sr O", "tags": "1110110010000111110001001100101010111010100110110100000000110000011111112122121211122221112122111121111112211221122212222121222211221112112221121111111111111111", "positions_angstrom": [[3.515, 3.935, 11.44], [10.24, 3.946, 9.469], [2.116, 0.667, 9.682], [2.556, 7.418, 8.918], [10.449, 2.873, 10.661], [5.177, 4.703, 13.37], [2.048, 0.667, 8.091], [3.734, 3.728, 6.158], [1.646, 9.621, 10.053], [0.396, 8.59, 7.874], [4.088, 7.032, 8.568], [5.14, 9.681, 7.039], [4.251, 5.845, 7.48], [4.424, 9.531, 15.165], [4.733, 7.729, 12.495], [9.406, 3.782, 14.179], [0.204, 7.358, 10.138], [9.506, 6.131, 12.31], [7.866, 5.01, 7.769], [4.957, 4.532, 6.842], [5.914, 10.472, 8.24], [8.198, 0.042, 9.578], [1.022, 4.642, 8.732], [4.654, 8.32, 7.778], [6.302, 1.538, 10.619], [6.298, 8.923, 10.405], [7.579, 8.41, 8.069], [7.849, 2.363, 8.508], [9.819, 2.369, 14.822], [9.134, 9.117, 5.997], [9.068, 7.805, 15.043], [1.551, 3.405, 7.82], [6.906, 4.414, 10.088], [1.189, 8.236, 9.222], [4.704, 10.226, 11.905], [9.333, 7.121, 11.053], [2.891, 3.618, 13.977], [7.139, 3.821, 8.588], [4.767, 2.136, 12.636], [9.204, 5.132, 5.626], [2.136, 4.766, 11.371], [6.347, 9.361, 5.964], [3.873, 10.435, 6.366], [2.086, 5.095, 9.791], [5.745, 8.98, 11.973], [7.524, 7.031, 5.882], [6.516, 6.245, 12.017], [0.922, 1.585, 10.329], [2.306, 0.413, 6.508], [3.535, 1.212, 10.265], [7.704, 5.474, 6.22], [7.001, 9.549, 9.064], [0.225, 5.644, 6.013], [2.143, 3.384, 6.278], [7.676, 8.526, 6.444], [5.615, 3.677, 8.059], [6.231, 4.824, 5.814], [2.024, 1.841, 5.774], [5.219, 6.55, 9.699], [8.991, 2.172, 10.938], [0.423, 7.21, 5.557], [0.58, 5.734, 7.607], [1.295, 9.807, 5.842], [1.266, 4.502, 5.449], [0.193, 8.676, 6.282], [4.08, 3.595, 12.92], [6.642, 6.013, 10.429], [7.804, 1.566, 9.953], [8.092, 6.672, 10.054], [4.835, 1.2, 11.288], [6.631, 6.654, 14.46], [5.468, 6.386, 13.378], [9.9, 7.564, 21.315], [4.119, 6.6, 14.61], [8.15, 10.317, 23.088], [6.403, 9.028, 22.708], [4.391, 3.819, 16.216], [2.905, 5.044, 21.125], [2.746, 6.195, 17.249], [4.654, 2.634, 23.147], [1.45, 8.862, 13.379], [1.229, 5.889, 14.835], [2.836, 0.97, 17.279], [9.906, 3.785, 22.713], [1.152, 1.2, 21.614], [6.408, 5.036, 21.128], [1.156, 2.634, 23.142], [10.053, 3.193, 18.42], [9.967, 0.755, 17.43], [6.534, 6.306, 17.169], [9.901, 9.029, 22.707], [10.0, 10.126, 19.059], [4.648, 10.318, 23.082], [8.152, 7.876, 23.135], [4.395, 1.111, 19.411], [1.336, 8.561, 16.19], [4.641, 6.388, 19.48], [9.413, 8.529, 18.014], [8.152, 6.445, 21.608], [8.232, 2.054, 17.812], [8.34, 0.9, 19.436], [1.296, 8.921, 19.032], [4.452, 2.387, 17.754], [2.449, 3.477, 18.158], [3.018, 10.196, 18.955], [4.649, 7.878, 23.134], [4.652, 5.073, 23.08], [3.08, 5.157, 19.019], [1.061, 2.109, 17.665], [1.148, 10.319, 23.079], [4.65, 6.447, 21.608], [8.193, 7.559, 16.769], [8.127, 6.269, 19.51], [8.156, 2.632, 23.149], [4.653, 1.2, 21.62], [1.154, 5.075, 23.076], [4.885, 8.108, 16.32], [6.406, 10.287, 21.13], [2.903, 7.566, 21.31], [6.406, 3.782, 22.715], [2.905, 2.314, 21.326], [8.942, 8.499, 11.755], [6.402, 7.56, 21.318], [3.99, 8.83, 17.912], [2.9, 10.29, 21.124], [9.904, 5.039, 21.125], [2.905, 3.786, 22.711], [6.405, 2.311, 21.333], [2.964, 5.106, 15.436], [8.443, 2.078, 15.741], [9.903, 2.315, 21.329], [8.154, 1.197, 21.621], [1.104, 5.977, 19.384], [1.182, 0.945, 19.44], [6.717, 8.898, 16.548], [2.901, 9.03, 22.704], [6.834, 9.209, 13.099], [6.349, 5.363, 18.968], [1.151, 6.449, 21.603], [8.157, 5.073, 23.083], [9.896, 10.29, 21.128], [9.661, 5.045, 18.965], [0.973, 7.464, 17.698], [1.153, 7.879, 23.13], [6.619, 0.227, 15.027], [10.637, 5.027, 13.414], [0.474, 7.74, 14.665], [6.943, 4.294, 15.481], [6.271, 1.813, 17.162], [0.688, 2.535, 15.763], [10.43, 10.188, 12.079], [2.067, 6.018, 12.29], [10.161, 1.117, 13.873], [7.738, 4.006, 18.234], [4.862, 3.939, 18.949], [2.841, 7.586, 13.129], [8.068, 7.591, 13.362], [0.807, 3.76, 11.758], [2.103, 10.561, 15.014], [9.867, 6.131, 17.308]]}, "run_times": ["melt and quench of 2 cells with the learned potential PET-MAD, 64 runs (160 atoms): 1,977 to 6,755 s each on 4 vCPUs (AMD EPYC, Intel Xeon).", "r²SCAN relaxation, 128 runs (160 atoms): 87 to 1,146 s each on 16 vCPUs (AMD EPYC, Intel Xeon).", "HSE06 single point, 4 runs (160 atoms): 406 to 487 s each on 16 vCPUs (AMD EPYC)."]}